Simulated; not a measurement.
{"formula": "NaNO2", "space_group": "Imm2", "property": "relaxed structure and ground state", "method": {"name": "B3LYP", "program": "dft", "in_general": "The crystal is relaxed with density functional theory in a plane-wave PAW code, using B3LYP, a hybrid functional that was fitted to molecules, with a fifth of exact exchange, with spin. DFT starts from a learned potential's guess (PET-MAD or PET-OMat) where that lies near the starting structure, and from the starting structure too where the guess goes far. A few collinear magnetic orders are tried wherever a moment survives, and the relaxation keeps the starting symmetry unless such an order lowers it. All this is at 0 K, for perfectly ordered crystals, without zero-point energy, spin–orbit coupling, a Hubbard U or long-range dispersion forces. Here r²SCAN relaxes each crystal first and searches its magnetic orders. B3LYP then relaxes it again on a coarser k-mesh, and its energy is corrected to the usual mesh by the change that r²SCAN shows between the two. In HSE06, where we tested it, that leaves an error of about 2 meV per atom in an insulator, and up to 20 in a metal. Where both functionals give a crystal no moments and a gap of over 0.15 eV, and r²SCAN shows that the coarser mesh displaces its structure, that is corrected in the same way."}, "structure": {"cell": {"a": 3.607, "b": 5.415, "c": 5.596}, "sites": [["Na", "2a", 0, 0, 0], ["N", "2a", 0, 0, 0.4631], ["O", "4d", 0, 0.1943, 0.5836]], "relaxed_in": "B3LYP", "starting_structure": "a measured one from the Crystallography Open Database", "before_relaxation": {"space_group": "Imm2", "cell": {"a": 3.502, "b": 5.379, "c": 5.521}, "sites": [["Na", "2a", 0, 0, 0], ["N", "2a", 0, 0, 0.4656], ["O", "4d", 0, 0.1965, 0.5883]]}}, "values": {"volume_Å3_per_atom": 13.66, "density_g_per_cm3": 2.1, "formation_energy_eV_per_atom": -0.882, "band_gap_eV": 4.76, "least_direct_gap_eV": 4.94, "magnetic_order": "none"}, "measured": ["Measured at 30 K: a = 3.502 Å, b = 5.379 Å and c = 5.521 Å (Gohda et al., Acta Crystallographica B, 2000; COD 2101996). The relaxed volume is 5.1% larger. In the measured cell, the relaxed fractional coordinates put every atom within 0.02 Å of its measured place."], "notes_on_the_results": {"notes": ["Relaxed NaNO₂: space group Imm2, 4 atoms in the primitive cell, 13.66 Å³ per atom, 2.10 g/cm³", "Neighbours: Na has 6 O (4 at 2.49 and 2 at 2.56 Å) and 1 N at 2.59 Å [1 more N at 3.00 Å]. N has 2 O at 1.25 Å (115° apart) and 1 Na at 2.59 Å. O has 1 N at 1.25 Å and 3 Na (2 at 2.49 and 1 at 2.56 Å). The shortest Na–Na distance is 3.61 Å.", "Formation energy: −0.882 eV per atom, from bcc Na (space group Im-3m), N₂ molecules and O₂ molecules.", "Magnetism: no moments.", "r²SCAN had relaxed the crystal to 12.96 Å³ per atom.", "Band gap (B3LYP): 4.76 eV, indirect, from the zone-boundary point k = (0.5, 0.5, 0) to a point near k = (0.43, 0, 0). The least direct gap is 4.94 eV, at a point near k = (0.48, 0, 0). The nitrite ion also absorbs light near 3.5 eV, by an excitation within the ion, which a band gap leaves out (in water at 354 nm: Holliman et al., 2017, Sci. Rep. 7, 11105). On this structure r²SCAN's gap is 2.94 eV, from the zone-boundary point k = (0.5, 0.5, 0.5) to a point near k = (0.43, 0, 0), and its least direct gap is 3.11 eV. Here k is in the reciprocal axes of the conventional cell."]}, "run_times": {"this_calculation": ["The learned potential PET-MAD, first guess at the structure, which DFT may not use (4 atoms): 13 s on 4 vCPUs (Intel Xeon).", "r²SCAN single point, 4 runs (4 atoms): from 2 s (144 k-points) to 10 s (180 k-points, spin-polarised) on 4 vCPUs, summing to 21 s.", "r²SCAN relaxation (4 atoms, 180 k-points, 5 steps): 9 s on 4 vCPUs (AMD EPYC).", "B3LYP relaxation (4 atoms, 144 k-points, 5 steps): 70 s on 16 vCPUs (AMD EPYC).", "r²SCAN single point with band energies, 3 runs (4 atoms, 192 k-points): from 2 s (bands at 15 k-points) to 5 s (bands at 197 k-points) on 4 vCPUs, summing to 10 s.", "B3LYP single point with band energies (4 atoms, 192 k-points, bands at 4 k-points): 28 s on 16 vCPUs (Intel Xeon).", "Together these used 30 vCPU-minutes."]}}